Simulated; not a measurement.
{"formula": "TmNi4Au", "space_group": "F-43m", "property": "Bader charges", "method": {"name": "r²SCAN, with Bader's analysis of the density", "program": "our DFT code", "known_error": "In our tests on ten compounds of lanthanides with 4f in the core, our DFT code's charge on the lanthanide was 0.03 to 0.08 e higher than VASP's, and no other element's differed by more."}, "notes": ["A Bader charge is not an oxidation state: in a salt it's usually smaller, and in an alloy it also counts how the atoms share the space.", "Our own script averages the atoms' charges, and gives any maximum of the density on a bond between two like atoms of a non-metal or metalloid to those atoms.", "Electrons between the atoms, as in an electride, count as an atom's unless the density has a maximum there.", "The values leave out spin–orbit coupling.", "The remaining notes are on the crystal's structure and ground state.", "Tm is calculated as trivalent, with its 4f electrons held in the core, so their moment and levels are left out. Its PAW file is pslibrary's, regenerated with an added f projector that was set by agreement with VASP.", "The ground state's values with spin–orbit coupling are our DFT code's without it, plus the changes that VASP finds in r²SCAN, since our DFT code can't add it with our PAW files that hold 4f electrons in the core."], "caution": "The crystal's structure or ground state is in some doubt; see the notes after the results.", "values": {"mean_charges_e": {"Tm": 1.63, "Ni": -0.23, "Au": -0.71}, "mean_basin_volumes_Å3": {"Tm": 13.0, "Ni": 12.1, "Au": 19.5}}, "structure": {"cell": {"a": 6.867}, "sites": [["Tm", "4a", 0, 0, 0], ["Ni", "16e", 0.6242, 0.6242, 0.6242], ["Au", "4c", 0.25, 0.25, 0.25]], "relaxed_in": "r²SCAN", "starting_structure": "a calculated one from the Materials Project"}, "ground_state": {"method": "r²SCAN", "program": "our DFT code", "energy_above_hull_meV_per_atom": 7, "magnetic_order_without_4f_moments": "ferromagnetic"}, "notes_on_the_results": {"notes": ["The remaining notes are on the crystal's structure and ground state.", "DFT often gives a metal weak moments, outside its 4f shells, that the real one lacks, so this one's may not be real."]}, "run_times": {"this_property": ["Our DFT code, r²SCAN single point with Bader charges (6 atoms, 10×10×10 k-mesh, spin-polarised): 38 s on 4 vCPUs (AMD EPYC)."]}}